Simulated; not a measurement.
{"formula": "Ca2AgZnF8", "space_group": "P-1", "property": "magnetic ordering temperature, exchange couplings and magnons", "method": {"name": "r²SCAN fit to collinear orders' energies, with a classical Monte Carlo", "program": "The DFT code and UppASD 6.0.2", "known_error": "Our tests had too few crystals with such spins to give its error."}, "notes": ["These values belong to the calculated collinear order, which may well not be the real one, and another order would have others.", "The couplings are from the energies of collinear orders, with the relaxed crystal held. 14 runs were made, in cells of up to 24 atoms. The k-meshes have 30 to 36 points.", "The model leaves out anisotropy, which can hold a collinear order against a small gain.", "The Curie–Weiss temperature is much rougher than an ordering temperature, and can have the wrong sign where couplings compete.", "A coupling's neighbours are the number of such pairs that an atom of its first site has, on average.", "With the same couplings, quantum spins S would have mean-field and Curie–Weiss temperatures (S + 1)/S times as large as these classical ones.", "The remaining notes are on the crystal's structure and ground state.", "r²SCAN can choose the wrong magnetic order, or give one to a crystal that really has none."], "caution": "Some of these results are doubtful; see the notes after them.", "structure": {"cell": {"a": 3.898, "b": 5.313, "c": 7.666, "alpha": 83.89, "beta": 89.34, "gamma": 83.41}, "sites": [["Ag", "1a", 0, 0, 0], ["Ca", "2i", 0.4995, 0.497, 0.2573], ["Zn", "1b", 0, 0, 0.5], ["F", "2i", 0.0469, 0.2468, 0.2914], ["F", "2i", 0.0508, 0.2421, 0.764], ["F", "2i", 0.4315, 0.7643, 0.4766], ["F", "2i", 0.4462, 0.7456, 0.9798]], "relaxed_in": "r²SCAN", "starting_structure": "a calculated one from the Alexandria database"}, "values": {"curie_temperature_K": null, "mean_field_temperature_K": null, "curie_weiss_temperature_K": 4.0, "model_keeps_the_order": false, "magnon_bandwidth_meV": null, "mean_spins_with_what_they_induce_μB": {"Ag": 1.0}, "chief_couplings": [{"pair": "Ag–Ag", "distance_Å": 3.9, "neighbours": 2, "J_meV": 0.66}, {"pair": "Ag–Ag", "distance_Å": 5.31, "neighbours": 2, "J_meV": 0.03}, {"pair": "Ag–Ag", "distance_Å": 6.22, "neighbours": 2, "J_meV": -0.17}]}, "ground_state": {"method": "r²SCAN", "program": "dft", "energy_above_hull_meV_per_atom": 54, "magnetic_order": "ferromagnetic", "kind_of_order_is_decided_in_this_method": false}, "notes_on_the_results": {"notes": ["They are fitted to E = −Σ J e·e over pairs of unit vectors, so a positive J favours parallel spins. There are 4 couplings, out to 7.7 Å, which take in those of longer bonds. Of the couplings, 1 is too small to tell from none, and taken as none. The fit has no separate term for one bond within that reach, at 6.94 Å, so its coupling is either missing or taken in by others. The fit misses the energies by 0.00 meV per spin, where those energies span 1.7 meV per spin. Divalent silver is like divalent copper, for which KCuF₃ came out over four times too warm, and it has hardly been tested here. One of the orders lies 0.28 meV per spin below the calculated order.", "All of one atom's couplings add up to: Ag +1.05 meV.", "Cooled in UppASD, the model ends in a spiral or canted state, 0.28 meV per spin below this order. That gain is 34.9% of the cooled state's energy. In that state the Ag–Ag pairs at 5.31 Å that are parallel in this order have a mean cosine of −1.00, and the Ag–Ag pairs at 6.22 Å that are parallel in this order have a mean cosine of −1.00.", "In a classical Monte Carlo (UppASD) the cooled state orders at 2.1 K, against 6.2 K in mean field. Since that state isn't the collinear order that was calculated, neither of its temperatures is given as a value. In one direction its order has next to no stiffness, since its layers or chains are hardly coupled or since couplings cancel, and a lone layer or chain of such spins never quite orders. So the Monte Carlo's figure is only an estimate: the temperature at which the order spreads across the finite sample that was simulated, or across one of its layers. Whether and where the real crystal orders would depend on its anisotropy and on quantum fluctuations, which are left out.", "The remaining notes are on the crystal's structure and ground state.", "The magnetic order is undecided, since the lowest states are too close to rank with confidence.", "The gap depends on the order: in r²SCAN and on the same k-points, another state, with opposed spins and no net moment, has a gap that is 0.09 eV wider.", "Without a U, the gap in r²SCAN of a compound with moments on an open d shell can be several times too narrow."]}, "run_times": {"this_property": ["r²SCAN single point, 14 runs (24 atoms, spin-polarised): from 9 s to 13 s (both of those: 36 k-points) on 16 vCPUs (AMD EPYC), summing to 2.5 min.", "UppASD, classical Heisenberg Monte Carlo temperature scan with the model's ground state (1 spin and 3 couplings per cell, supercells of some thousands of spins): 34 s on 16 vCPUs (AMD EPYC).", "Together these used 49 vCPU-minutes."]}}